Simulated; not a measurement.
{"formula": "Mn3O4", "space_group": "I4_1/amd", "property": "the optical frequencies, with the atoms that move in each", "method": {"name": "lattice dynamics at Γ, starting from the crystal as relaxed in r²SCAN+U (U = 1.7 eV on Mn)", "program": "our DFT code", "run_in": "r²SCAN+U", "as_run": ["Our DFT code calculated the vibrations at Γ from displacements in r²SCAN+U, for the relaxed crystal, in its magnetic order and averaged over that order's domains."], "in_general": "The harmonic frequencies at the zone centre of the primitive cell are calculated in the ground state's own method and magnetic order, for a metal or an insulator. They leave out the longitudinal shift, anharmonicity and the rest of the zone, so they can't show that a crystal is stable. Against 15 or more crystals' measurements, r²SCAN's and HSE06's highest frequency was typically 2 or 3% off, more if soft. Our DFT code gives the force constants, or VASP the forces on displaced atoms, from which our own scripts take them. The scripts impose the crystal's symmetry and the acoustic sum rule, and find the modes."}, "values": {"lowest_optical_vibration_at_Γ_in_cm⁻¹": 124, "highest_vibration_at_Γ_without_the_longitudinal_shift_in_cm⁻¹": 642}, "structure": {"origin_choice": 2, "cell": {"a": 5.78, "c": 9.48}, "sites": [["Mn", "4a", 0, 0.75, 0.125], ["Mn", "8d", 0, 0, 0.5], ["O", "16h", 0, 0.0277, 0.258]], "relaxed_in": "r²SCAN+U (U = 1.7 eV on Mn)", "starting_structure": "a measured one from the Crystallography Open Database"}, "notes_on_the_results": {"notes": ["Our DFT code calculated the vibrations at Γ from displacements in r²SCAN+U, for the relaxed crystal, in its magnetic order and averaged over that order's domains.", "Optical vibrations at Γ in cm⁻¹, each with the element that has the largest share of its kinetic energy: 124 (×2, 81% Mn), 164 (×2, 93% Mn), 170 (×2, 85% Mn), 178 (79% Mn), 188 (96% Mn), 198 (95% Mn), 220 (80% Mn), 240 (×2, 53% Mn), 275 (89% Mn), 286 (72% O), 289 (×2, 92% O), 316 (100% O), 361 (100% O), 366 (81% O), 371 (×2, 60% O), 379 (100% O), 380 (51% O), 390 (85% Mn), 460 (55% O), 465 (80% O), 475 (×2, 94% O), 485 (×2, 67% O), 513 (89% O), 560 (×2, 100% O), 586 (81% O), 598 (×2, 71% O), 609 (98% O), 629 (89% O), 642 (100% O). In a polar crystal these are the transverse frequencies.", "Each element's frequency in cm⁻¹, if one of its atoms moved in every primitive cell, all in step, with the other atoms held, as a root mean square over sites and directions: Mn 282 and O 450. The root mean square of all the frequencies at Γ, with the three acoustic ones as zero, is 387 cm⁻¹."]}, "run_times": {"this_calculation": ["Our DFT code, r²SCAN+U finite-difference Γ-point phonons with their ground state (14 atoms, 144 k-points, spin-polarised): 39 min on 16 vCPUs (Intel Xeon)."]}}